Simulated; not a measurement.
{"formula": "CoPdP2O7", "space_group": "C2", "property": "orbital make-up of the electronic states", "method": {"name": "r²SCAN+U (U = 2.3 eV on Co), with Löwdin's projections of the states", "program": "our DFT code", "known_error": "In our tests on eleven compounds of Cr to Ni, VASP's U, which acts on other orbitals than our DFT code's, gave the d states 1 to 9 points more of the valence edge, in one made the lowest empty state another band's, and moved the d states' centre up by up to 0.4 eV and the anion's p down by up to 0.6 in the five where those were compared, while another choice of orbitals often changes a share by 10 to 60% of itself."}, "notes": ["Our DFT code projects the states on free atoms' orbitals, made orthogonal by Löwdin's method, and our own script averages over energy, so counts and shares are approximate.", "A shell's centre is the mean energy of the middle 80% of its filled states, over all its element's atoms, and its marks are the means around their 10% and 90% points. Its count includes its share of the bonds, so a formally empty shell has one too.", "Energies are from the valence-band top, and states are counted down to −12 eV. A shell may have gaps between its marks, so its centre is a mean and needn't be a level. Weight in a distant band can pull a mark far out, and the centre too.", "The U lowers the filled states of the shell that it acts on and raises the empty ones, so these figures depend on its size.", "The shares of the highest filled and the lowest empty state are means over any states that are degenerate with them. Those within 0.3 eV can differ, since a flatter band nearby can outweigh that state.", "The rest of the states lies in shells that aren't named, such as most elements' outer s, or in no orbital, as between the atoms. Most metals' empty p shells aren't projected on, so their neighbours' counts and shares take in part of that weight.", "The remaining notes are on the crystal's structure and ground state.", "In our tests on oxides, the gap in r²SCAN with a U missed measured ones by 0.5 eV on average, and was about as often too wide as too narrow.", "r²SCAN+U can choose the wrong magnetic order, or give one to a crystal that really has none."], "caution": "Some of these results are doubtful; see the notes after them.", "values": {"filled_shells": {"Co 3d": {"electrons_per_atom": 7.1, "centre_eV": -2.89, "lower_mark_eV": -5.8, "upper_mark_eV": -0.8}, "Pd 4d": {"electrons_per_atom": 8.6, "centre_eV": -1.35, "lower_mark_eV": -5.3, "upper_mark_eV": -0.1}, "P 3p": {"electrons_per_atom": 1.1, "centre_eV": -6.79, "lower_mark_eV": -10.6, "upper_mark_eV": -3.1}, "O 2p": {"electrons_per_atom": 5.0, "centre_eV": -4.49, "lower_mark_eV": -8.2, "upper_mark_eV": -1.6}}, "shares_within_0.3_eV_of_the_valence_band_top_percent": {"Pd 4d": 73, "O 2p": 19, "Co 3d": 1, "P 3p": 1, "the rest": 6}, "shares_within_0.3_eV_of_the_conduction_band_bottom_percent": {"Pd 4d": 60, "O 2p": 29, "P 3p": 2, "Co 3d": 1, "the rest": 9}, "shares_of_the_highest_filled_state_percent": {"Pd 4d": 68, "O 2p": 25, "Co 3d": 1, "the rest": 6}, "shares_of_the_lowest_empty_state_percent": {"Pd 4d": 61, "O 2p": 27, "P 3p": 2, "Co 3d": 1, "the rest": 9}}, "structure": {"cell": {"a": 6.957, "b": 8.409, "c": 4.569, "beta": 107.74}, "sites": [["Co", "2a", 0, 0, 0], ["Pd", "2a", 0, 0.6241, 0], ["P", "4c", 0.1935, 0.3226, 0.414], ["O", "2b", 0, 0.3786, 0.5], ["O", "4c", 0.1352, 0.8154, 0.2771], ["O", "4c", 0.1673, 0.1636, 0.2647], ["O", "4c", 0.223, 0.4608, 0.2116]], "relaxed_in": "r²SCAN+U (U = 2.3 eV on Co)", "starting_structure": "a calculated one from the Open Quantum Materials Database"}, "ground_state": {"method": "r²SCAN+U", "program": "our DFT code", "energy_above_hull_meV_per_atom": 60, "magnetic_order": "antiferromagnetic"}, "notes_on_the_results": {"notes": ["What a shell has below the lowest energy that is counted, as in the 2s bands of N, O and F, is left out, so its count can be short. That limit may run through a band here, so the marks and centres of P 3p may depend on it.", "The remaining notes are on the crystal's structure and ground state.", "The electrons with a U may settle in several states, and this is the lowest that a search found in this cell."]}, "run_times": {"this_property": ["Our DFT code, r²SCAN+U single point with density of states (22 atoms, 144 k-points, 847-point k-mesh for the density of states, spin-polarised): 3.4 min on 16 vCPUs (AMD EPYC)."]}}